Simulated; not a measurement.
{"formula": "BaAg2Se2", "space_group": "P-3m1", "property": "electric field gradients and quadrupole couplings", "method": {"name": "r²SCAN+rVV10", "program": "dft", "known_error": "In our tests on 74 crystals, 83 quadrupole couplings of various elements lay typically 10% from the measured ones, and within 25% four times in five, though small ones can be far off."}, "notes": ["The gradients are for atoms at rest. Vzz is the tensor's principal value of largest size. A coupling is the size of eQVzz/h, for the isotope's tabulated quadrupole moment Q (Stone, IAEA, INDC(NDS)-0833, 2021).", "The remaining notes are on the crystal's structure and ground state.", "r²SCAN+rVV10 puts Cu's and Ag's filled d levels too high, so such a compound's gap is typically 0.6 to 1.1 eV too narrow, and can close."], "caution": "The crystal's structure or ground state is in some doubt; see the notes after the results.", "structure": {"cell": {"a": 4.512, "c": 7.425}, "sites": [["Ag", "2d", "1/3", "2/3", 0.3744], ["Ba", "1a", 0, 0, 0], ["Se", "2d", "1/3", "2/3", 0.7434]], "relaxed_in": "r²SCAN+rVV10", "starting_structure": "a calculated one from the Alexandria database"}, "values": {"sites": {"Ag": {"Vzz_1e21_V_per_m2": 0.67, "asymmetry": 0.0}, "Ba": {"Vzz_1e21_V_per_m2": -1.21, "asymmetry": 0.0, "Vzz_axis": "along c", "isotope": "137Ba", "quadrupole_coupling_size_MHz": 6.91, "highest_NQR_line_MHz": 3.46}, "Se": {"Vzz_1e21_V_per_m2": -0.66, "asymmetry": 0.0}}}, "ground_state": {"method": "r²SCAN+rVV10", "program": "dft", "energy_above_hull_meV_per_atom": 18, "magnetic_order": "none"}, "notes_on_the_results": {"notes": ["The remaining notes are on the crystal's structure and ground state.", "The crystal lies 18 meV per atom above another structure of this formula, one built by analogy with a form of BaAg₂Te₂, in space group Pnma."]}, "run_times": {"this_property": ["r²SCAN+rVV10 single point with electric field gradients (5 atoms, 320 k-points): 9 s on 4 vCPUs (AMD EPYC)."]}}